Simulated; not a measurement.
{"formula": "Ge2IrTe2Se2", "space_group": "C2/m", "property": "Bader charges", "method": {"name": "r²SCAN+rVV10, with Bader's analysis of the density", "program": "our DFT code", "known_error": "In our tests on over 100 crystals, our DFT code's and VASP's mean charges of an element differed by 0.01 e in the median, and by about 0.3 e at most, in perchlorates, where our DFT code's match a calculation with all the electrons."}, "notes": ["A Bader charge is not an oxidation state: in a salt it's usually smaller, and in an alloy it also counts how the atoms share the space.", "Our own script averages the atoms' charges, and gives any maximum of the density on a bond between two like atoms of a non-metal or metalloid to those atoms.", "Electrons between the atoms, as in an electride, count as an atom's unless the density has a maximum there.", "The values leave out spin–orbit coupling."], "structure": {"cell": {"a": 11.405, "b": 3.82, "c": 8.649, "beta": 116.01}, "sites": [["Ge", "4i", 0.2342, 0, 0.1939], ["Ir", "2a", 0, 0, 0], ["Te", "4i", 0.4676, 0, 0.1879], ["Se", "4i", 0.1863, 0, 0.6056]], "relaxed_in": "r²SCAN+rVV10", "starting_structure": "a calculated one from the Alexandria database"}, "values": {"mean_charges_e": {"Ge": 0.64, "Ir": -0.53, "Te": 0.14, "Se": -0.52}, "mean_basin_volumes_Å3": {"Ge": 17.4, "Ir": 20.4, "Te": 28.7, "Se": 28.4}}, "ground_state": {"method": "r²SCAN+rVV10", "program": "our DFT code", "energy_above_hull_meV_per_atom": 99, "magnetic_order": "none"}, "repeats": [{"of": "Bader's analysis", "report": ["The program critic2 divided VASP's r²SCAN+rVV10 density of our DFT code's structure among the atoms by Bader's method.", "Bader charges, in e, as each element's mean: Ge +0.64, Ir −0.55, Te +0.15 and Se −0.51."]}], "run_times": {"this_property": ["Our DFT code, r²SCAN+rVV10 single point with Bader charges (7 atoms, 525 k-points): 15 s on 16 vCPUs (AMD EPYC)."]}}